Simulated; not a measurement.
{"material": "P4/mcc NbTe₄(100) on P6₃/mmc CrSb(10-11)", "family": "joints between two conductors", "design": {"substrate": "CrSb", "film": "NbTe4", "fit": 1}, "method": "One abrupt interface between two stoichiometric slabs in vacuum, at 0 K, with the film strained to the substrate. Indices are on the axes of each space group's standard setting. Each crystal was relaxed beforehand in r²SCAN+rVV10 in VASP. The learned potential PET-MAD ranked its faces and endings, and with D3 chose the arrangement, and but for magnetic metals and some other magnets set the film's thinning and inner displacements and each slab's far face, which DFT holds as they are. r²SCAN+rVV10 in our DFT code (PAW, 480 eV, dipole correction) relaxed up to 6 Å on each side of the interface, and the same atoms of each slab alone, for up to three pairs of endings. The values are those of the pair with the highest work of separation less the cost of its two cuts, which is the potential's less what the bare slabs gain in DFT.", "check_against_measurements": {"summary": "The works were compared with published values for 30 pairs. The 6 pairs of solid elements, whose values rest on estimated surface energies, were 0.27 J/m² off (root mean square), but the 24 of a metal on a carbide, nitride or boride, mostly measured as liquid drops and then raised by 28% (the median by which the solid metals' calculated surface energies exceed their liquids' measured surface tensions), were 1.3 J/m² too high on average, and their differences hardly beat predicting none (1.15 against 1.26 J/m²). The work functions of 41 faces, nearly all of elements, were 0.31 eV off, and 0.11 eV too low on average. Works between other compounds, and the distance, are unchecked. About a fifth of the library was added after this comparison: most of its magnets, ordered alloys and semimetals, every crystal of over 24 atoms, and those with Pr, Nd or a noble gas.", "properties": {"work of separation": {"bar": "missed, with an error in a change of 1.18 J/m², against a bar of 0.45 and 1.44 for predicting no change", "least_change_taken_as_resolved": "1.45 J/m²"}, "contact potential": {"bar": "missed, with an error in a change of 0.41 eV, against a bar of 0.30 and 0.82 for predicting no change", "least_change_taken_as_resolved": "0.45 eV"}}}, "warnings": ["r²SCAN often makes a magnetic metal's moments too large, as it may CrSb's.", "Nothing tests how far the two crystals would react in time, or whether this interface could be grown. Other faces, endings or oxygen contents can give very different values."], "caution": "Some of these results are doubtful; see the notes after them.", "substrate": {"formula": "CrSb", "space_group": "P6_3/mmc", "lattice_lengths_A": [4.161, 4.161, 5.501], "face": "(10-11)", "cells_in_the_ending": 1, "outer_planes_before_relaxing": "Cr, CrSb at 1.4 Å, Sb at 1.8 Å", "on_the_relaxed_bare_face": "each element's outermost atom lies at a depth of 0.0 Å for Cr and 1.1 Å for Sb", "space_group_note": "The group is that without the spins. The cell was relaxed in a magnetic order of lower symmetry.", "bare_work_function_eV": 3.64}, "film": {"formula": "NbTe4", "space_group": "P4/mcc", "lattice_lengths_A": [6.55, 6.55, 6.895], "face": "(100)", "cells_in_the_ending": 1, "outer_planes_before_relaxing": "Te₂, Te₂ at 1.2 Å, Nb₂ at 2.1 Å", "on_the_relaxed_bare_face": "each element's outermost atom lies at a depth of 0.0 Å for Te and 2.3 Å for Nb", "note": "The lattice lengths are the unstrained crystal's, and the bare levels the strained film's.", "bare_work_function_eV": 4.83}, "fit": "2 cells of NbTe₄(100) on 3 of CrSb(10-11), with [01-1] along [1-10-1], in 82.1 Å² and 88 atoms; the film is strained by −4.6% and −4.7% in the plane and +1.0% along its normal", "values": {"work_of_separation_J_per_m2": 1.24, "shortest_distance_across_A": 2.53, "contact_potential_eV": 1.19}, "standard_errors": {}, "definitions": {"work_of_separation_J_per_m2": "The energy to part the interface into two relaxed slabs, with the film still strained.", "shortest_distance_across_A": "The shortest distance between an atom of the substrate and one of the film.", "contact_potential_eV": "The film's work function less the substrate's, on the bare faces that join."}, "search": ["the learned potential PET-MAD, with D3's dispersion, relaxed 32 placings of 2 pairs of endings, and has a work of separation of 2.23 J/m² for this one", "CrSb ends, before relaxing and in one cell of its face, in Cr, CrSb at 1.4 Å, Sb at 1.8 Å", "NbTe₄ ends, before relaxing and in one cell of its face, in Te₂, Te₂ at 1.2 Å, Nb₂ at 2.1 Å", "the potential has no spin, and was given V in place of Cr", "in the search, magnetic CrSb kept its bulk's structure throughout"], "other_endings": ["in the same DFT with CrSb ending in CrSb, Sb at 0.5 Å, Cr at 1.8 Å, which ranks 0.60 J/m² behind: contact potential +0.04 eV and work of separation 0.67 J/m², with a bare work function of 4.79 eV for CrSb and Te–Cr nearest across (its joined cell's furthest atom, of Te, moved 0.34 Å)"], "bonding": "shortest distance across 2.53 Å (Te–Cr, the film's atom first); contacts within 1.17 times their covalent radii and 0.7 Å of both atoms' shortest: Te–Cr 13.4 per nm² at 2.53–3.02 Å", "magnetism": ["bulk CrSb is antiferromagnetic, with 3.4 µB on Cr, which came lowest from 6 collinear starts in VASP's r²SCAN before it was relaxed, by 107 meV for each magnetic atom; longer and non-collinear orders weren't tried, and the real crystal's may differ", "in our DFT code's spheres, which differ from VASP's, its magnetic atoms nearest the interface have 3.2 to 3.3 µB on Cr, against 3.8 µB on Cr at the bare face; inside the slab they have 3.2 to 3.3 µB on Cr", "CrSb's cells are counted as magnetic ones, and its slab's moments needn't cancel", "with spins started as in the bulk, the joined cell has −1.5 µB, and its parts −2.0"], "moments_of_the_structures_atoms_bohr_magnetons": [-0.08, -3.53, 0.09, 3.08, 0.01, -3.2, 0.02, 3.24, 0.0, -3.19, 0.02, 3.16, -0.04, -3.36, -0.07, 3.29, -0.08, -3.52, 0.09, 3.08, 0.01, -3.19, 0.02, 3.23, -0.0, -3.13, 0.0, 3.13, -0.0, -3.04, -0.07, 3.26, -0.08, -3.52, 0.09, 3.08, 0.0, -3.18, 0.02, 3.26, -0.0, -3.18, 0.02, 3.16, -0.01, -3.2, -0.05, 3.21, 0.0, -0.0, 0.0, -0.0, 0.01, -0.0, -0.0, 0.0, 0.0, 0.0, 0.01, 0.0, -0.02, 0.0, 0.0, 0.02, -0.02, -0.0, -0.09, -0.02, -0.0, 0.0, -0.0, 0.0, -0.0, 0.0, 0.0, -0.0, -0.0, 0.0, 0.01, 0.0, 0.07, 0.0, 0.07, -0.03, -0.04, 0.0, -0.04, 0.01], "structure": {"cell_A": [[-6.241, -6.576, 0.0], [6.241, -6.576, 0.0], [0.0, 0.0, 38.4]], "symbols": "Sb Cr Sb Cr Sb Cr Sb Cr Sb Cr Sb Cr Sb Cr Sb Cr Sb Cr Sb Cr Sb Cr Sb Cr Sb Cr Sb Cr Sb Cr Sb Cr Sb Cr Sb Cr Sb Cr Sb Cr Sb Cr Sb Cr Sb Cr Sb Cr Te Te Te Te Nb Nb Te Te Te Te Te Te Te Te Nb Nb Te Te Te Te Te Te Te Te Nb Nb Te Te Te Te Te Te Te Te Nb Nb Te Te Te Te", "substrate_atoms": 48, "positions_from_the_learned_potential_A": [[0.0, -5.43, 7.65], [-2.08, -3.62, 7.9], [-0.0, -1.81, 8.15], [-2.08, -5.92, 9.4], [-2.08, -3.46, 10.66], [-0.0, -1.65, 10.91], [-0.0, -6.42, 11.16], [-0.0, -3.95, 12.42], [0.0, -1.48, 13.67], [-0.0, -6.25, 13.93], [-2.08, -4.44, 14.18], [4.16, -8.55, 15.43], [0.0, -6.08, 16.69], [-2.08, -4.28, 16.94], [-0.0, -2.47, 17.19], [-2.08, -6.58, 18.45], [4.16, -5.43, 7.65], [2.08, -3.62, 7.9], [-2.08, -8.39, 8.15], [2.08, -5.92, 9.4], [2.08, -3.46, 10.66], [-2.08, -8.22, 10.91], [4.16, -6.42, 11.16], [-2.08, -10.53, 12.42], [-2.08, -8.06, 13.67], [4.16, -6.25, 13.93], [2.08, -4.44, 14.18], [-4.16, -8.55, 15.43], [4.16, -6.08, 16.69], [2.08, -4.28, 16.94], [-2.08, -9.04, 17.19], [2.08, -6.58, 18.45], [-4.16, -5.43, 7.65], [-0.0, -10.2, 7.9], [2.08, -8.39, 8.15], [-0.0, -12.5, 9.4], [0.0, -10.03, 10.66], [2.08, -8.22, 10.91], [-4.16, -6.42, 11.16], [2.08, -10.53, 12.42], [2.08, -8.06, 13.67], [-4.16, -6.25, 13.93], [-0.0, -11.02, 14.18], [-0.0, -8.55, 15.43], [-4.16, -6.08, 16.69], [-0.0, -10.85, 16.94], [2.08, -9.04, 17.19], [0.0, 0.0, 18.45], [4.84, -7.64, 30.75], [-0.09, -10.93, 30.75], [1.3, -7.64, 29.67], [-2.79, -4.35, 29.67], [5.49, -5.99, 28.49], [-0.75, -9.28, 28.49], [3.38, -7.64, 27.58], [1.37, -10.93, 27.58], [0.29, -7.64, 26.32], [-1.78, -4.35, 26.32], [4.38, -7.51, 24.28], [0.24, -10.9, 24.25], [1.4, -7.45, 22.87], [-2.94, -4.42, 23.21], [5.58, -6.06, 22.04], [-0.62, -9.24, 21.99], [3.44, -7.46, 20.73], [1.48, -10.99, 21.1], [0.06, -7.47, 19.81], [-1.74, -4.27, 19.68], [-1.4, -7.64, 30.75], [-0.09, -4.35, 30.75], [-4.94, -7.64, 29.67], [3.45, -4.35, 29.67], [-0.75, -5.99, 28.49], [-0.75, -2.71, 28.49], [-2.86, -7.64, 27.58], [1.37, -4.35, 27.58], [0.29, -1.07, 26.32], [-1.78, -10.93, 26.32], [-1.72, -7.72, 24.18], [0.26, -4.39, 24.11], [-4.97, -7.76, 23.22], [3.47, -4.34, 22.64], [-0.87, -6.03, 22.06], [-1.0, -2.66, 22.28], [-2.81, -7.7, 20.88], [2.13, -4.29, 19.53], [0.4, -1.62, 20.25], [-0.97, -10.9, 19.52]], "relaxed_positions_A": [[0.0, -5.43, 7.65], [-2.08, -3.62, 7.9], [0.0, -1.81, 8.15], [-2.08, -5.92, 9.4], [-2.08, -3.46, 10.66], [0.0, -1.65, 10.91], [0.0, -6.42, 11.16], [0.0, -3.95, 12.42], [-0.01, -1.49, 13.68], [0.0, -6.26, 13.94], [-2.07, -4.48, 14.23], [4.11, -8.59, 15.41], [0.05, -6.16, 16.71], [-2.01, -4.32, 17.1], [-0.0, -2.43, 17.05], [-1.92, -6.73, 18.66], [4.16, -5.43, 7.65], [2.08, -3.62, 7.9], [-2.08, -8.39, 8.15], [2.08, -5.92, 9.4], [2.08, -3.46, 10.66], [-2.08, -8.22, 10.91], [4.16, -6.42, 11.16], [-2.08, -10.53, 12.42], [-2.06, -8.07, 13.68], [4.14, -6.26, 13.9], [2.07, -4.44, 14.16], [-4.15, -8.53, 15.4], [4.04, -6.1, 16.6], [2.04, -4.26, 16.92], [-2.13, -8.98, 17.16], [2.19, -6.78, 18.54], [-4.16, -5.43, 7.65], [0.0, -10.2, 7.9], [2.08, -8.39, 8.15], [0.0, -12.5, 9.4], [0.0, -10.03, 10.66], [2.08, -8.22, 10.91], [-4.16, -6.42, 11.16], [2.08, -10.53, 12.42], [2.06, -8.08, 13.66], [-4.16, -6.25, 14.01], [-0.01, -11.04, 14.21], [0.02, -8.58, 15.45], [-4.11, -6.12, 16.86], [-0.07, -10.85, 17.0], [2.1, -9.14, 17.23], [-0.19, -0.03, 18.24], [4.91, -7.61, 31.14], [-0.02, -10.9, 31.14], [1.37, -7.61, 30.06], [-2.73, -4.32, 30.05], [5.56, -5.97, 28.88], [-0.68, -9.25, 28.88], [3.45, -7.61, 27.96], [1.44, -10.9, 27.96], [0.35, -7.61, 26.71], [-1.71, -4.33, 26.71], [4.55, -7.53, 24.56], [0.31, -10.94, 24.52], [1.46, -7.62, 23.14], [-2.73, -4.44, 23.31], [5.66, -5.99, 22.31], [-0.58, -9.44, 22.18], [3.52, -7.59, 21.12], [1.58, -11.02, 21.25], [0.17, -7.66, 20.05], [-1.16, -4.37, 19.94], [-1.33, -7.61, 31.14], [-0.02, -4.32, 31.14], [-4.87, -7.61, 30.06], [3.52, -4.32, 30.05], [-0.68, -5.97, 28.88], [-0.68, -2.68, 28.88], [-2.8, -7.61, 27.96], [1.44, -4.32, 27.96], [0.35, -1.04, 26.71], [-1.71, -10.9, 26.71], [-1.6, -7.86, 24.44], [0.26, -4.47, 24.25], [-4.85, -7.78, 23.45], [3.46, -4.39, 22.95], [-0.79, -6.25, 22.3], [-0.81, -2.56, 22.47], [-2.81, -7.8, 21.17], [1.96, -4.35, 19.59], [0.38, -1.28, 20.36], [-1.19, -11.05, 19.76]], "largest_force_eV_per_A": 0.056}, "notes_on_the_results": {"warnings": ["The joined cell has rearranged, moving an atom of Te in NbTe₄ by 1.9 Å, and another search could end elsewhere."]}, "run_times": ["structure search with the learned potential PET-MAD and D3 (88 atoms): 256 s on 16 vCPUs (AMD EPYC).", "r²SCAN+rVV10 relaxation of a slab in our DFT code, 5 runs (40 to 88 atoms): 61 to 622 s each on 16 vCPUs (AMD EPYC).", "r²SCAN+rVV10 single point of a slab in our DFT code (88 atoms): 369 s on 60 vCPUs (Intel Xeon).", "r²SCAN+rVV10 single point of a slab in our DFT code, 4 runs (40 to 88 atoms): 42 to 355 s each on 16 vCPUs (AMD EPYC).", "r²SCAN+rVV10 single point of a slab in our DFT code, with no result as it stopped with an error, 2 runs: 301 to 382 s each on 16 vCPUs (AMD EPYC)."]}